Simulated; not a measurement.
{"formula": "ZnIn5Se8", "space_group": "F-43m", "property": "Bader charges", "method": {"name": "r²SCAN+rVV10, with Bader's analysis of the density", "program": "our DFT code", "known_error": "In our tests on over 100 crystals, our DFT code's and VASP's mean charges of an element differed by 0.01 e in the median, and by about 0.3 e at most, in perchlorates, where our DFT code's match a calculation with all the electrons."}, "notes": ["Sites are numbered by element in the order of the structure's list, and are given only where an element's atoms differ by 0.05 e or more.", "A Bader charge is not an oxidation state: in a salt it's usually smaller, and in an alloy it also counts how the atoms share the space.", "Our own script averages the atoms' charges, and gives any maximum of the density on a bond between two like atoms of a non-metal or metalloid to those atoms.", "Electrons between the atoms, as in an electride, count as an atom's unless the density has a maximum there."], "structure": {"cell": {"a": 11.309}, "sites": [["Zn", "4a", 0, 0, 0], ["In", "4c", 0.25, 0.25, 0.25], ["In", "16e", 0.6279, 0.6279, 0.6279], ["Se", "16e", 0.3834, 0.3834, 0.3834], ["Se", "16e", 0.8719, 0.8719, 0.8719]], "relaxed_in": "r²SCAN+rVV10", "starting_structure": "a calculated one from the Alexandria database"}, "values": {"mean_charges_e": {"Zn": 0.83, "In": 1.18, "Se": -0.84}, "charges_of_unlike_sites_e": {"In1": 1.08, "In2": 1.21}, "mean_basin_volumes_Å3": {"Zn": 16.3, "In": 18.2, "Se": 31.8}}, "ground_state": {"method": "r²SCAN+rVV10", "program": "our DFT code", "energy_above_hull_meV_per_atom": 45, "magnetic_order": "none"}, "run_times": {"this_property": ["Our DFT code, r²SCAN+rVV10 single point with Bader charges (14 atoms, 7×7×7 k-mesh): 83 s on 4 vCPUs (Intel Xeon)."]}}